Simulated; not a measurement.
{"property": "adsorption energy", "adsorbate": "HBr", "adsorbate_name": "hydrogen bromide", "adsorbate_formula": "HBr", "surface": "bare θ-TaN(0001), ending in Ta", "series": ["Adsorption of the hydrogen halides on bare θ-TaN(0001), ending in Ta, changing the halogen", "Adsorption of HBr on the bare close-packed faces of TiN, TaN and WC, changing the compound"], "definition": "The energy of the slab with one adsorbate, less those of the relaxed clean slab and the free adsorbate, so that a negative one means binding. It has no zero-point, thermal or spin–orbit term.", "method": "Plane-wave PAW DFT, with a dipole correction and Gaussian smearing of 0.2 eV, extrapolated to none. r²SCAN+rVV10 relaxed the slabs at a cutoff of 570 eV with a shifted 2×2 mesh, and their energies are single points with a shifted 3×3 mesh. rev-vdW-DF2, vdW-DF2 and RPBE each relaxed the lowest structure and its references again, with no search of its own (so a looser form may be lower in it) and with the slab scaled to its own lattice, at 510 eV (570 for vdW-DF2). The free adsorbate is in a box, at Γ with 0.01 eV of smearing. The DFT code's cutoffs are the middle of a smooth edge, and its single points have its search for lower electronic states. The slab's runs have no spin.", "slab": "The slab was cut from the bulk crystal, with 7 atomic layers, and Ta outermost on both sides. The lowest 3 are held at the bulk's places. Its cell has 48 Ta and 36 N, and one adsorbate on one side, which is 1.12 per nm².", "search": "The learned potential PET-MAD with D3 and another learned potential proposed poses from 208 starts and 24 further moves. DFT took a few steps in 14 trials, and went on to relax 7. The search was for the whole molecule, and didn't look for its reactions, whose products may lie much lower. Whichever whole structure was lowest was relaxed further, with a tolerance of 0.005 eV/Å, and 1 that then reacted was dropped, with any similar ones. Starts were put in contact, so a barrier may lie between the gas and a structure here.", "known_errors": "Against 5 measured energies of small molecules on RuO₂, IrO₂ and TiN, r²SCAN+rVV10 failed our check. It missed them by 0.47 eV on average (41% of their mean), mostly binding too strongly. The other methods' errors in the energies were 31% in rev-vdW-DF2, 17% in vdW-DF2 and 36% in RPBE. None of those adsorbates split or took the slab's atoms. Against the RPA on its own structures, on Cu, Ru, Mo and TiN, r²SCAN+rVV10 bound molecules more strongly by 0.42 eV on average (44%, in 38 cases), and atoms and radicals by 0.45 eV (12%, in 17). rev-vdW-DF2 did so by 21% and 13%. In 70 random cases, two searches that were at least as thorough as this one differed by over 0.05 eV in five (by up to 1.2 eV, or about 50%), and in a sixth only one of them found a minimum with the molecule whole. So a lower structure is missed in a few per cent or more. In 25 cases, 1.3 to 2 times the area moved the energy by 0.02 eV on average (1%), and 0.19 at most. On ten metallic faces two more held layers moved CO's and O's energies by 0.06 eV on average (2%), and by 0.13 at most.", "notes": ["θ-TaN has the structure of WC, and isn't the usual hexagonal phase, ε. Barrier films are mostly cubic or amorphous.", "The energies here count from a higher, metastable form."], "outcome": "Each start reacted when DFT relaxed it, or ended in or near a structure that reacted when it was relaxed further, so there is no value for the whole adsorbate. The rest is for the lowest product of those starts or of the same at other sites, which needn't be the lowest that there is.", "energy_of_that_product_eV": {"r²SCAN+rVV10": -4.64, "rev-vdW-DF2": -4.21, "vdW-DF2": -3.69, "RPBE": -3.6}, "agreement": "The 4 functionals agree on the sign. They span 1.04 eV, or 22% of r²SCAN+rVV10's value.", "in_r²SCAN+rVV10": {"geometry": {"about": "A bond here is a distance within 0.4 Å of the sum of two covalent radii, or 0.3 Å with H.", "binding": "It is split into Br (bonded to the surface's Ta) and H (bonded to the surface's Ta). Within the adsorbate 1 Br–H bond opened.", "bonds_to_the_surface": {"adsorbate Br to surface Ta (which had 3 N among its neighbours)": {"ang": [2.64, 2.66, 2.68], "bond_index_ICOBI": [0.45, 0.44, 0.42]}, "adsorbate H to surface Ta (which had 3 N among its neighbours)": {"ang": [1.99, 2.0, 2.0], "bond_index_ICOBI": [0.26, 0.26, 0.26]}}, "height_of_its_lowest_Br_over_the_outermost_Ta_ang": 2.0, "largest_move_in_the_slab_but_for_H_ang": {"Ta": 0.08}, "shortest_distance_to_its_periodic_images_ang": 6.12}, "rVV10's_term_within_the_whole_eV": -0.27, "bader_charges_e": {"net_on_the_adsorbate's_atoms": -1.28, "at_its_closest_bonds_before_and_after": {"adsorbate Br": [-0.13, -0.61], "adsorbate H": [0.13, -0.67], "surface Ta (which had 3 N among its neighbours)": [0.79, 0.95]}}, "dipole_of_the_free_adsorbate_debye": 0.83, "work_function_clean_and_covered_eV": [5.23, 4.83], "d_band_centre_of_the_clean_site_from_the_fermi_level_eV": {"Ta": 1.42}, "other_relaxed_structures": [{"binding": "It is split into Br (bonded to the surface's Ta) and H (bonded to the surface's Ta). Within the adsorbate 1 Br–H bond opened.", "energy_from_the_same_zero_eV": -4.53}], "structure": {"about": "In Å, from the slab's nearest atom, with z along the outward normal.", "cell_ang": [[10.15, 0.0, 0.0], [-5.075, 8.79, 0.0], [0.0, 0.0, 26.0]], "adsorbate": ["Br -1.73 -5.87 2.01", "H -0.84 -1.45 1.06"], "nearest_atoms_of_the_slab": ["Ta 0.00 0.00 0.00", "Ta -2.53 -1.46 0.01", "Ta 0.02 -2.91 0.01", "Ta -2.58 -7.38 0.02", "Ta -2.58 -4.34 0.01", "Ta 0.06 -5.84 0.02", "N -1.69 0.01 -1.46", "N 0.85 -1.47 -1.46", "N -1.69 -2.92 -1.46", "N -1.69 -5.86 -1.42", "Ta -2.55 1.48 0.00", "Ta 2.56 -1.46 0.00"]}}, "as_the_other_functionals_relaxed_it": {"rev-vdW-DF2": {"lattice_longer_by_percent": 0.3, "bond_from_its_Br_to_Ta_ang": 2.65}, "vdW-DF2": {"lattice_longer_by_percent": 2.7, "bond_from_its_Br_to_Ta_ang": 2.75}, "RPBE": {"lattice_longer_by_percent": 1.2, "bond_from_its_Br_to_Ta_ang": 2.69}}, "orbital_levels_from_the_vacuum_eV": {"about": "An empty level within 1.2 eV of the vacuum is left out.", "r²SCAN+rVV10": {"free_adsorbate": {"highest_filled": -7.74}}}, "runs_below": "They are those on the slab with its adsorbate, and any that ran out of memory. The references' had like inputs, and are left out with their warnings. The first steps were stopped after six on purpose, which the DFT code can call a failure.", "run_times": ["relaxations with a learned potential, and not DFT (86 atoms): 16 s on one shared H100.", "search for poses with the learned potential PET-MAD-S 1.6.0 and D3 (86 atoms): 400 s on 16 vCPUs (Intel Xeon).", "r²SCAN+rVV10 first steps from several poses in the DFT code, 5 runs (86 atoms): 261 to 756 s each on 8 vCPUs (AMD EPYC).", "r²SCAN+rVV10 relaxation, 7 runs (86 atoms): 114 to 1,303 s each on 8 vCPUs (AMD EPYC, Intel Xeon).", "r²SCAN+rVV10 forces at displaced structures, for vibrations, in the DFT code (86 atoms): 827 s on 8 vCPUs (AMD EPYC).", "run in the DFT code that needed more memory, 3 runs: 405 to 595 s each on 8 vCPUs (AMD EPYC).", "r²SCAN+rVV10 single point, 2 runs (86 atoms): 343 to 356 s each on 16 vCPUs (AMD EPYC).", "r²SCAN+rVV10 single point, 2 runs (86 atoms): 377 to 601 s each on 8 vCPUs (AMD EPYC).", "rev-vdW-DF2 relaxation (86 atoms): 139 s on 8 vCPUs (Intel Xeon).", "rev-vdW-DF2 single point (86 atoms): 112 s on 8 vCPUs (AMD EPYC).", "vdW-DF2 relaxation (86 atoms): 139 s on 8 vCPUs (AMD EPYC).", "vdW-DF2 single point (86 atoms): 110 s on 8 vCPUs (AMD EPYC).", "RPBE relaxation (86 atoms): 95 s on 8 vCPUs (AMD EPYC).", "RPBE single point (86 atoms): 135 s on 8 vCPUs (Intel Xeon)."]}